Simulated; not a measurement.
{"material": "amorphous SiO₂/largely crystalline HfO₂ with an oxide layer of 50% Ce and 50% Po", "family": "dipole layers between amorphous silica and largely crystalline hafnia", "design": {"dopant": "Ce", "codopant": "Po", "share": 50}, "added_cations_1e14_per_cm2": {"Ce": 3.63, "Po": 3.63}, "method": "Learned potentials made this structure. NEP89 quenched the two films, and PET-MAD relaxed them, and then, with every mass set to 25 u, melted the middle of the stack at 5000 K, held it at 3200 K for 4.5 ps, cooled it to 1400 K in 9 ps and then to 100 K, and relaxed it. r²SCAN at 500 eV (PAW, Γ point, dipole correction) then relaxed it for up to 12 steps, towards 0.12 eV/Å. Atoms tagged 0 stayed where the potentials put them, and those tagged 2 moved as one body. The undoped stacks' and crystalline oxides' values were calculated beforehand in the DFT code, with the same PAW files. A threshold shift is the vacuum step of a blank, which is the same stack with a layer of HfO₂, less this stack's.", "check_against_measurements": "This method missed its check: for six elements, differences between mean shifts were 0.32 V off, where 0.25 was allowed and predicting no change gives 0.44. That supports a large change's direction, and not its size. The other quantities are unchecked. No measured shift was compared for Ce. No measured shift was compared for Po.", "limits": "There is no silicon channel, gate metal or fixed charge, and the layer was put at the interface by hand. The potentials have no explicit long-range electrostatics. PET-MAD's energies favour large dipoles more than r²SCAN's do, so it probably exaggerates differences between layers. The slab's free faces can set its gap. The melt's height is fixed by an assumed volume for each oxide, which the added thickness mostly repeats.", "note": "This is one small glass. Its step scatters from glass to glass by 0.6 to 1.2 V, depending on the layer, so only the mean of many is a prediction. A state's shares are as the DFT code divides it among the atoms, and another division would give other shares.", "zero_of_the_shifts": "The blank only adds HfO₂ to HfO₂, which should shift nothing, yet its vacuum step lies 0.26 ± 0.05 V from that of the stack with no layer, for an unknown cause. So the zero of these shifts is unsure by about that much, and those from the blank were mostly more negative than the measured ones.", "threshold_shift_of_all_cells_V": {"mean": -0.741, "standard_error": 0.06, "cells": 122, "mean_from_the_stack_with_no_layer": -0.474}, "left_out_of_the_mean_because": "the gap was under 0.2 eV", "r2SCAN": {"vacuum_step_hafnia_less_silica_eV": 0.081, "slab_gap_eV": 0.141, "highest_filled_state_shares": {"O": 0.95, "Si": 0.0, "Hf": 0.05, "Ce": 0.0, "Po": 0.0}, "lowest_empty_state_shares": {"O": 0.04, "Si": 0.0, "Hf": 0.0, "Ce": 0.96, "Po": 0.0}, "threshold_shift_V": -1.503, "largest_force_left_eV_per_angstrom": 0.347, "dopants": {"Ce": {"effective_coordination_number": 4.14, "oxygen_bond_angstrom": 2.195, "share_of_its_oxygens_on_Si": 0.39, "share_of_its_oxygens_on_Hf": 0.56}, "Po": {"effective_coordination_number": 3.36, "oxygen_bond_angstrom": 2.044, "share_of_its_oxygens_on_Si": 0.43, "share_of_its_oxygens_on_Hf": 0.36}}, "Si_O_Si_bridges": 35, "oxygens_on_one_Si": 27, "O_O_bonds": 0}, "structure_from_the_learned_potentials": {"cell_angstrom": [10.5, 10.5, 30.0], "elements": "O O Si O O O O O O Si Si O Si Si Si O O O Si O O O Si O O O Si Si O O Si O O O Si O Si O O Si O O O O O Si O Si O Si Si O O Si Si Si O O O O O Si O O O O Si Si O O O O Hf Hf O Hf O O Hf O Hf O O Hf Hf O Hf O Hf O O O O O O Hf O O O O O Hf O Hf O O Hf Hf O O Hf O O O O O O O O O Hf O O O O Hf O O Hf Hf Hf O O Hf O Hf Hf O O O O O Hf O O O O O Ce Po Ce O O O O O Po O Ce O Po O O Po Ce O O O", "tags": "100001000111110101000100000111101001000111011101100111001001000100101010111212121111222121222211111122111121212122212122121122121111222222221122111111111111111111111111", "positions_angstrom": [[5.202, 4.46, 10.321], [2.27, 1.735, 8.58], [4.449, 5.534, 6.382], [8.019, 7.15, 5.389], [8.524, 3.012, 6.614], [1.911, 4.816, 10.84], [5.318, 6.712, 5.641], [0.569, 9.319, 8.829], [6.514, 10.289, 7.88], [2.9, 0.84, 9.905], [10.234, 7.35, 12.211], [5.798, 8.758, 9.961], [10.427, 4.569, 16.227], [10.068, 1.844, 19.581], [6.81, 8.898, 8.697], [2.987, 2.395, 10.894], [5.598, 1.404, 6.016], [8.324, 9.063, 9.314], [6.651, 0.181, 6.281], [6.735, 7.722, 7.587], [9.37, 0.597, 8.033], [7.72, 6.812, 14.364], [8.494, 4.187, 7.726], [1.124, 5.967, 8.505], [9.398, 8.479, 7.08], [2.342, 7.92, 7.358], [1.857, 1.486, 6.992], [7.799, 5.828, 13.048], [0.326, 2.837, 11.463], [9.29, 6.076, 12.452], [6.412, 1.677, 19.802], [7.057, 4.287, 8.427], [2.503, 9.911, 13.89], [2.818, 5.676, 6.288], [5.484, 4.293, 8.771], [1.088, 3.516, 16.808], [4.62, 2.615, 6.514], [8.17, 0.663, 5.845], [8.886, 5.684, 7.31], [5.443, 9.937, 11.109], [4.036, 3.94, 15.782], [4.938, 9.059, 12.365], [1.88, 10.378, 6.76], [0.778, 7.566, 13.478], [9.724, 5.486, 17.308], [1.665, 6.2, 10.037], [4.791, 5.529, 7.977], [0.942, 7.236, 15.093], [6.771, 0.326, 11.44], [1.972, 9.331, 7.993], [1.638, 6.504, 7.038], [6.75, 6.398, 11.952], [1.718, 0.228, 10.925], [1.876, 3.371, 11.552], [9.27, 1.555, 6.71], [6.573, 7.714, 5.967], [0.573, 7.07, 10.858], [0.367, 1.914, 6.433], [4.869, 4.063, 5.782], [2.108, 3.466, 13.178], [4.868, 2.918, 8.116], [9.285, 6.987, 6.428], [3.149, 9.836, 8.985], [4.257, 3.482, 18.694], [9.59, 3.572, 8.754], [6.321, 9.27, 5.495], [6.681, 6.556, 15.592], [9.541, 9.507, 8.336], [9.629, 8.852, 12.157], [3.066, 2.214, 6.194], [3.093, 6.943, 10.028], [0.346, 6.641, 6.036], [2.631, 6.952, 19.206], [6.495, 7.153, 18.946], [8.534, 9.061, 18.527], [3.065, 0.758, 23.074], [6.552, 0.572, 21.024], [8.314, 9.849, 22.595], [4.783, 9.675, 20.417], [6.563, 7.444, 24.608], [8.208, 4.835, 20.316], [9.174, 3.163, 19.73], [10.101, 5.434, 20.974], [4.005, 8.492, 14.318], [10.064, 6.005, 23.085], [3.06, 4.631, 24.558], [8.318, 3.341, 24.181], [6.39, 2.444, 16.686], [4.816, 8.592, 24.179], [4.56, 6.275, 18.811], [1.316, 7.121, 22.792], [4.813, 1.876, 22.788], [4.815, 7.124, 22.79], [3.062, 9.882, 24.542], [6.755, 4.92, 15.846], [8.151, 9.859, 20.289], [0.741, 5.573, 15.193], [6.611, 8.528, 20.564], [5.373, 9.713, 15.366], [3.303, 0.58, 20.903], [10.063, 7.444, 24.608], [3.065, 6.004, 23.085], [3.373, 8.438, 20.264], [1.325, 4.382, 20.531], [5.512, 9.037, 18.392], [9.762, 0.668, 20.683], [6.564, 6.008, 23.082], [4.78, 4.66, 20.351], [10.068, 2.191, 24.601], [10.326, 7.973, 15.976], [8.315, 8.595, 24.18], [5.06, 1.048, 19.094], [8.32, 4.6, 22.602], [1.319, 1.875, 22.783], [1.31, 9.847, 22.594], [10.071, 1.215, 18.048], [6.567, 9.887, 24.551], [2.462, 1.161, 17.654], [4.82, 9.848, 22.596], [10.069, 4.633, 24.559], [3.131, 1.927, 19.476], [3.064, 2.188, 24.608], [6.439, 5.827, 20.96], [3.606, 6.951, 12.962], [4.81, 4.597, 22.602], [4.814, 3.34, 24.183], [0.929, 7.844, 18.611], [6.565, 4.634, 24.553], [9.694, 7.452, 17.866], [5.452, 4.069, 17.228], [7.542, 3.033, 15.066], [1.694, 5.218, 18.846], [8.313, 7.124, 22.79], [10.066, 0.756, 23.075], [6.564, 2.194, 24.604], [1.315, 8.591, 24.179], [6.564, 0.758, 23.076], [3.067, 7.441, 24.611], [10.064, 9.885, 24.55], [8.316, 1.875, 22.788], [8.444, 6.626, 19.374], [3.177, 3.364, 20.869], [1.317, 3.34, 24.181], [1.315, 4.596, 22.6], [9.413, 3.501, 15.524], [8.051, 0.82, 15.416], [7.155, 7.362, 16.932], [2.979, 5.844, 20.942], [4.786, 6.667, 11.279], [9.283, 2.174, 10.336], [6.51, 10.316, 16.991], [4.698, 4.365, 12.879], [7.634, 3.078, 10.938], [1.09, 2.409, 19.801], [6.598, 1.817, 13.587], [4.487, 0.64, 10.562], [0.88, 1.525, 16.563], [6.654, 4.951, 18.647], [0.883, 10.206, 12.713], [5.17, 6.931, 15.148], [7.708, 0.017, 13.455], [6.388, 3.143, 20.422], [7.542, 4.28, 13.42], [3.251, 4.938, 14.222], [5.644, 2.762, 11.785], [2.492, 7.583, 15.42], [9.345, 0.994, 12.793], [7.596, 0.962, 18.935]]}, "structure_after_r2SCAN": {"cell_angstrom": [10.5, 10.5, 30.0], "elements": "O O Si O O O O O O Si Si O Si Si Si O O O Si O O O Si O O O Si Si O O Si O O O Si O Si O O Si O O O O O Si O Si O Si Si O O Si Si Si O O O O O Si O O O O Si Si O O O O Hf Hf O Hf O O Hf O Hf O O Hf Hf O Hf O Hf O O O O O O Hf O O O O O Hf O Hf O O Hf Hf O O Hf O O O O O O O O O Hf O O O O Hf O O Hf Hf Hf O O Hf O Hf Hf O O O O O Hf O O O O O Ce Po Ce O O O O O Po O Ce O Po O O Po Ce O O O", "tags": "100001000111110101000100000111101001000111011101100111001001000100101010111212121111222121222211111122111121212122212122121122121111222222221122111111111111111111111111", "positions_angstrom": [[5.186, 4.414, 10.316], [2.27, 1.735, 8.58], [4.449, 5.534, 6.382], [8.019, 7.15, 5.389], [8.524, 3.012, 6.614], [2.135, 4.881, 10.826], [5.318, 6.712, 5.641], [0.569, 9.319, 8.829], [6.514, 10.289, 7.88], [2.871, 0.85, 9.913], [10.13, 7.152, 12.222], [5.763, 8.726, 9.926], [10.316, 4.499, 16.172], [9.74, 1.763, 19.408], [6.81, 8.898, 8.697], [2.917, 2.376, 10.885], [5.598, 1.404, 6.016], [8.324, 9.066, 9.315], [6.651, 0.181, 6.281], [6.735, 7.722, 7.587], [9.37, 0.597, 8.033], [7.554, 6.626, 14.264], [8.494, 4.187, 7.726], [1.124, 5.967, 8.505], [9.398, 8.479, 7.08], [2.342, 7.92, 7.358], [1.857, 1.486, 6.992], [7.679, 5.679, 12.934], [0.278, 3.14, 11.405], [9.229, 5.852, 12.459], [6.091, 1.568, 19.65], [7.057, 4.287, 8.427], [2.411, 9.803, 13.768], [2.818, 5.676, 6.288], [5.484, 4.293, 8.771], [0.908, 3.376, 16.735], [4.62, 2.615, 6.514], [8.17, 0.663, 5.845], [8.886, 5.684, 7.31], [5.397, 9.889, 11.085], [3.939, 3.782, 15.658], [4.888, 8.979, 12.317], [1.88, 10.378, 6.76], [0.699, 7.412, 13.452], [9.486, 5.392, 17.183], [1.672, 6.222, 10.029], [4.791, 5.529, 7.977], [0.844, 7.178, 15.094], [6.75, 0.229, 11.416], [1.972, 9.331, 7.993], [1.638, 6.504, 7.038], [6.731, 6.304, 11.783], [1.599, 0.278, 10.853], [1.893, 3.433, 11.543], [9.27, 1.555, 6.71], [6.573, 7.714, 5.967], [0.488, 6.956, 10.865], [0.367, 1.914, 6.433], [4.869, 4.063, 5.782], [2.103, 3.518, 13.158], [4.868, 2.918, 8.116], [9.285, 6.987, 6.428], [3.149, 9.836, 8.985], [3.979, 3.381, 18.52], [9.59, 3.572, 8.754], [6.321, 9.27, 5.495], [6.513, 6.36, 15.488], [9.541, 9.507, 8.336], [9.46, 8.624, 12.167], [3.066, 2.214, 6.194], [3.006, 7.124, 10.005], [0.346, 6.641, 6.036], [2.326, 6.853, 19.039], [6.176, 7.043, 18.815], [8.22, 9.007, 18.348], [2.723, 0.678, 22.907], [6.236, 0.475, 20.869], [7.973, 9.77, 22.428], [4.451, 9.607, 20.282], [6.222, 7.365, 24.442], [7.898, 4.743, 20.175], [8.827, 3.069, 19.555], [9.775, 5.338, 20.793], [3.922, 8.448, 14.255], [9.723, 5.926, 22.918], [2.719, 4.552, 24.392], [7.976, 3.261, 24.015], [6.319, 2.222, 16.556], [4.474, 8.513, 24.012], [4.264, 6.175, 18.677], [0.974, 7.042, 22.626], [4.472, 1.796, 22.621], [4.473, 7.044, 22.624], [2.721, 9.802, 24.375], [6.595, 4.727, 15.722], [7.843, 9.759, 20.185], [0.728, 5.52, 15.242], [6.285, 8.453, 20.391], [5.404, 9.561, 15.151], [2.975, 0.501, 20.718], [9.721, 7.364, 24.441], [2.723, 5.925, 22.918], [3.083, 8.355, 20.054], [1.003, 4.3, 20.365], [5.287, 8.951, 18.174], [9.439, 0.59, 20.512], [6.222, 5.928, 22.915], [4.434, 4.565, 20.2], [9.727, 2.111, 24.435], [10.158, 7.904, 15.886], [7.973, 8.516, 24.013], [4.749, 0.947, 18.936], [7.978, 4.52, 22.435], [0.977, 1.796, 22.616], [0.968, 9.767, 22.428], [9.737, 1.158, 17.864], [6.225, 9.808, 24.384], [2.132, 0.985, 17.514], [4.478, 9.768, 22.429], [9.728, 4.554, 24.392], [2.809, 1.839, 19.291], [2.723, 2.108, 24.442], [6.105, 5.737, 20.778], [3.482, 6.951, 12.909], [4.469, 4.518, 22.436], [4.472, 3.261, 24.016], [0.581, 7.741, 18.56], [6.224, 4.554, 24.386], [9.39, 7.346, 17.755], [5.316, 3.812, 17.127], [7.49, 2.883, 14.997], [1.406, 5.112, 18.666], [7.972, 7.045, 22.624], [9.725, 0.676, 22.908], [6.223, 2.114, 24.438], [0.973, 8.511, 24.013], [6.223, 0.679, 22.91], [2.726, 7.362, 24.444], [9.722, 9.806, 24.383], [7.974, 1.796, 22.622], [8.133, 6.568, 19.252], [2.845, 3.275, 20.69], [0.976, 3.26, 24.014], [0.973, 4.516, 22.433], [9.337, 3.482, 15.334], [8.154, 0.757, 15.244], [6.963, 7.208, 16.8], [2.634, 5.768, 20.768], [4.67, 6.58, 11.255], [9.416, 2.192, 10.315], [6.461, 10.136, 16.906], [4.67, 4.422, 12.842], [7.658, 2.917, 10.844], [0.761, 2.333, 19.624], [6.549, 1.676, 13.536], [4.43, 0.606, 10.604], [0.576, 1.431, 16.424], [6.404, 4.862, 18.465], [0.817, 9.94, 12.55], [4.992, 6.725, 15.044], [7.721, -0.082, 13.359], [6.06, 3.043, 20.243], [7.361, 4.114, 13.264], [3.223, 4.947, 14.229], [5.73, 2.829, 11.832], [2.378, 7.598, 15.416], [9.382, 0.823, 12.62], [7.297, 0.85, 18.811]]}, "run_times": ["melt and quench of 2 cells with the learned potential PET-MAD, 64 runs (168 atoms): 2,161 to 6,933 s each on 4 vCPUs (AMD EPYC, Intel Xeon).", "r²SCAN relaxation, 127 runs (168 atoms): 713 to 6,654 s each on 16 vCPUs (AMD EPYC, Intel Xeon).", "HSE06 single point, 4 runs (168 atoms): 959 to 1,657 s each on 16 vCPUs (AMD EPYC, Intel Xeon).", "r²SCAN relaxation, with no result as it passed its time limit: 21,604 s on 16 vCPUs (Intel Xeon)."]}